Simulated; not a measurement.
{"formula": "K3VO3Se", "space_group": "R3c", "property": "effective masses", "method": {"name": "r²SCAN without spin–orbit coupling or phonons, as the bare bands' conductivity masses, averaged over each edge's carriers at 300 K", "program": "The DFT code and BoltzTraP2 26.3.1"}, "notes": ["A carrier's mass is the harmonic mean over directions.", "The distance to the next band is the least at one k-point, among the states within 0.1 eV of the edge.", "Coordinates of k are in the reciprocal axes of the conventional cell.", "The remaining notes are on the crystal's structure and ground state.", "In a chromate or an alkali metal's vanadate, the gap in r²SCAN can be too wide, as four were by 15 to 23% in our tests."], "caution": "Some of these results are doubtful; see the notes after them.", "values": {"electron_mass_mₑ": 12, "electron_masses_by_direction_mₑ": {"in the ab plane": 12, "along c": 12}, "electron_density_of_states_mass_mₑ": 13, "effective_density_of_conduction_states_at_300_K_per_cm3": 1.1e+21, "conduction_bottom_at": "Γ", "distance_to_the_next_conduction_band_eV": 0.0, "hole_mass_mₑ": 21, "hole_masses_by_direction_mₑ": {"in the ab plane": 38, "along c": 11}, "hole_density_of_states_mass_mₑ": 25, "effective_density_of_valence_states_at_300_K_per_cm3": 3.2e+21, "valence_top_at": "zone-boundary point k = (0, 0.5, 1)", "distance_to_the_next_valence_band_eV": 0.0}, "structure": {"cell": {"a": 9.579, "c": 13.459}, "sites": [["K", "18b", 0.0031, 0.3169, 0], ["V", "6a", 0, 0, 0.2873], ["O", "18b", 0.0059, 0.1708, 0.8252], ["Se", "6a", 0, 0, 0.1096]], "relaxed_in": "r²SCAN", "starting_structure": "a calculated one, made by putting other elements into a structure from the Materials Project or the Crystallography Open Database and relaxing it with the learned potential PET-OMat"}, "ground_state": {"method": "r²SCAN", "program": "dft", "energy_above_hull_meV_per_atom": 0, "magnetic_order": "none"}, "notes_on_the_results": {"notes": ["Two bands meet at the conduction bottom, to within 5 meV.", "The valence band comes within 0.02 eV of its top at Γ too."], "on_the_method": {"known_error": "We have no test on bands as narrow as its electrons' and holes', whose masses depend strongly on the functional, and whose real carriers often hop as small polarons."}}, "run_times": {"this_property": ["r²SCAN single point with band energies, 2 runs (16 atoms, 32 k-points): 31 s (bands at 12 k-points) and 48 s (bands at 26 k-points) on 4 vCPUs (Intel Xeon).", "r²SCAN single point with band energies, 3 runs (16 atoms, 32 k-points): from 27 s (bands at 111 k-points) to 89 s (bands at 320 k-points) on 16 vCPUs (Intel Xeon), summing to 2.8 min.", "BoltzTraP2, band interpolation and Boltzmann transport (16 atoms, 8 bands, 121 irreducible k-points): 4 s on 4 vCPUs (AMD EPYC).", "Together these used 50 vCPU-minutes."]}}